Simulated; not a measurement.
{"formula": "BaTaAsO6", "space_group": "P312", "property": "piezoelectric response", "method": {"name": "r²SCAN, from the Berry phases and stresses of strained cells, the Born charges and the vibrations at Γ, at 0 K", "program": "dft", "known_error": "In our tests of r²SCAN on three crystals like wurtzite, d₃₃ was 2 to 20% from the measured one, and a soft crystal's coefficients, or those whose electrons' and atoms' parts largely cancel, can be much further off."}, "notes": ["The coefficients are the independent ones of one domain, in Voigt's notation, with x along a and y in the plane of a and b. e is for a held strain, and d for a free crystal. Both change sign in the inverted crystal.", "The values leave out spin–orbit coupling.", "The remaining notes are on the crystal's structure and ground state.", "In a wide-gap oxide of Ti, V, Nb, Ta, Mo or W, the gap in r²SCAN is typically 0 to 15% below the measured edge of absorption, by our tests."], "values": {"largest_longitudinal_e_C_per_m2": 0.16, "largest_longitudinal_d_pC_per_N": 2.5, "largest_shear_d_pC_per_N": 7.3, "size_of_hydrostatic_d_pC_per_N": 0.0, "largest_longitudinal_g_mV_m_per_N": 18.9, "largest_thickness_coupling_k2_percent": 0.1, "largest_shear_thickness_coupling_k2_percent": 0.8, "largest_clamped_film_e31f_C_per_m2": 0.33, "largest_harvesting_figure_GPa": 0.84, "e_C_per_m2": {"e14": -0.14, "e22": 0.16}, "d_pC_per_N": {"d14": -6.5, "d22": 2.5}, "elastic_constants_GPa": {"C11": 234, "C12": 118, "C13": 55.4, "C33": 119, "C44": 35.9, "C15": 18.7}}, "structure": {"cell": {"a": 5.161, "c": 5.735}, "sites": [["Ba", "1a", 0, 0, 0], ["Ta", "1d", "1/3", "2/3", 0.5], ["As", "1f", "2/3", "1/3", 0.5], ["O", "6l", 0.4017, 0.0203, 0.3137]], "relaxed_in": "r²SCAN", "starting_structure": "a calculated one from the Alexandria database"}, "ground_state": {"method": "r²SCAN", "program": "dft", "energy_above_hull_meV_per_atom": 70, "magnetic_order": "none"}, "notes_on_the_results": {"notes": ["The longitudinal e is largest in size along the lattice's [1 −1 0], at +0.16 C/m². Of that, −0.11 comes from the electrons with the atoms held, and +0.27 from the atoms' shifts, to which the vibration at 267 cm⁻¹ (55% O and 36% Ta, by kinetic energy) gives +0.60.", "A plate's most nearly longitudinal thickness vibration has a coupling k² of up to 0.1%, with the plate's normal along the lattice's [1 −1 0]. Along it, the static permittivity with the cell held is 14.5, and the stiffness against stretching is 234 GPa. A shear thickness vibration's k² is up to 0.8%, with the normal along (x, y, z) = (0.82, 0.00, 0.57). Its motion is along (x, y, z) = (0.00, 1.00, 0.00), with an e of 0.18 C/m² in size and a stiffness at zero field of 33.4 GPa. The static permittivity along that normal is 13.8.", "In a film that its substrate holds in the plane, the transverse coefficient e₃₁,f, which is the charge on its faces for a stretch in the plane, is up to 0.33 C/m² in size, with the film's normal along the lattice's [1 −1 0]. With that normal, e₃₁,f is −0.33 C/m² for a stretch along (x, y, z) = (0.44, 0.76, 0.47), against +0.04 for one across that. Of the −0.33, +0.08 comes from the electrons with the atoms held, and −0.41 from the atoms' shifts, to which the vibration at 267 cm⁻¹ (55% O and 36% Ta, by kinetic energy) gives −0.65. The harvesting figure e₃₁,f²/ε is up to 0.84 GPa, with the normal along the lattice's [1 −1 0], where the film's relative permittivity is 14.5.", "In size, the largest longitudinal d is 2.5 pC/N, along the lattice's [1 −1 0]. The largest voltage coefficient g of a plate with electrodes on its faces, which is d over the free crystal's permittivity, both along its normal, is 18.9 mV m/N, along the lattice's [1 −1 0]. The largest shear coefficient of any cut is 7.3 pC/N in size, with the field along (x, y, z) = (−0.95, 0.00, 0.32), and the shear in the plane normal to the field. The crystal isn't polar, so an equal pressure on all sides gives no polarisation."]}, "run_times": {"this_property": ["r²SCAN DFPT Γ-point phonons, permittivity and Born charges with their ground state (9 atoms, 81 k-points, further k-points of its own for the field's response): 13 s on 16 vCPUs (Intel Xeon).", "r²SCAN single point with Berry-phase polarisation, 5 runs (9 atoms, 5×5×5 k-mesh): 10 to 16 s each on 4 vCPUs (Intel Xeon), summing to 74 s.", "Together these used 8.4 vCPU-minutes."]}}